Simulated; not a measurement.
{"formula": "Mn2Ni9Al", "space_group": "P4/mmm", "property": "Bader charges", "method": {"name": "r²SCAN, with Bader's analysis of the density", "program": "our DFT code", "known_error": "In our tests on over 100 crystals, our DFT code's and VASP's mean charges of an element differed by 0.01 e in the median, and by about 0.3 e at most, in perchlorates, where our DFT code's match a calculation with all the electrons."}, "notes": ["Sites are numbered by element in the order of the structure's list, and are given only where an element's atoms differ by 0.05 e or more.", "A Bader charge is not an oxidation state: in a salt it's usually smaller, and in an alloy it also counts how the atoms share the space.", "Our own script averages the atoms' charges, and gives any maximum of the density on a bond between two like atoms of a non-metal or metalloid to those atoms.", "Electrons between the atoms, as in an electride, count as an atom's unless the density has a maximum there.", "The remaining notes are on the crystal's structure and ground state.", "r²SCAN can give a metal moments that are too large, or that the real one lacks, and can choose the wrong order."], "structure": {"cell": {"a": 3.548, "c": 10.573}, "sites": [["Mn", "2g", 0, 0, 0.3324], ["Ni", "1c", 0.5, 0.5, 0], ["Ni", "2e", 0, 0.5, 0.5], ["Ni", "2h", 0.5, 0.5, 0.3319], ["Ni", "4i", 0, 0.5, 0.165], ["Al", "1a", 0, 0, 0]], "relaxed_in": "r²SCAN", "starting_structure": "a calculated one from the Alexandria database"}, "values": {"mean_charges_e": {"Mn": 0.68, "Ni": -0.38, "Al": 2.04}, "charges_of_unlike_sites_e": {"Ni1": -0.65, "Ni2": -0.22, "Ni3": -0.22, "Ni4": -0.47}, "mean_basin_volumes_Å3": {"Mn": 10.0, "Ni": 12.0, "Al": 5.0}}, "ground_state": {"method": "r²SCAN", "program": "our DFT code", "energy_above_hull_meV_per_atom": 6, "magnetic_order": "ferromagnetic"}, "run_times": {"this_property": ["Our DFT code, r²SCAN single point with Bader charges (12 atoms, 726 k-points, spin-polarised): 36 s on 16 vCPUs (AMD EPYC)."]}}